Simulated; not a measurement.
{"formula": "Co6Ge2B", "space_group": "Amm2", "property": "surface energy and work function", "of": {"face": "(0 3 1)", "terminations": ["Co, with Co at 0.23 Å and Co at 0.38 Å beneath it as cut", "2 Co, with Ge at 0.65 Å beneath it as cut"]}, "method": {"name": "r²SCAN on a slab", "program": "dft", "known_error": "In our r²SCAN tests on four faces of Fe and Ni, work functions were 0.25 to 1.0 eV too low, and Fe's mean surface energy matched measurement; other magnets' are untested."}, "notes": ["The slab was started in the crystal's magnetic order, and no other was tried at the face.", "The surface stress is rough: in our test on one face of a metal, it went from 0.8 to 1.9 N/m with the mesh and the thickness.", "The moments are sizes, for each element's outermost atoms, however deep those lie. Each is within a sphere whose radius is about 0.4 of its atom's shortest bond, so a change in that bond at the face changes the value by that alone.", "The cut breaks 33.1 Co–Co (2.48 to 2.84 Å), 26.4 Co–Ge (2.39 to 2.54 Å) and 3.3 Co–B (2.39 Å) bonds per nm², for the two new faces together.", "The slab's two sides differ, so its energy and stress are their means, and any pair of numbers is in the order of the terminations.", "The slab is bare and stoichiometric. A learned potential (PET-OMat) chose its cut and starting positions, from which r²SCAN relaxed it, with its middle held. A reconstruction may have been missed, and no other thickness was tried.", "The remaining notes are on the crystal's structure and ground state.", "r²SCAN puts the magnetic metals Cr, Fe and Co too low in energy beside many of their compounds, so one that has been made can seem unstable, most of all where that element is among its competing phases.", "r²SCAN can give a metal moments that are too large, or that the real one lacks, and can choose the wrong order."], "structure": {"cell": {"a": 2.784, "b": 11.089, "c": 6.23}, "sites": [["Co", "2a", 0, 0, 0], ["Co", "2b", 0.5, 0, 0.3575], ["Co", "4d", 0, 0.1171, 0.6361], ["Co", "4e", 0.5, 0.1836, 0.9554], ["Ge", "4d", 0, 0.1739, 0.2664], ["B", "2b", 0.5, 0, 0.7532]], "relaxed_in": "r²SCAN", "starting_structure": "a calculated one from the Open Quantum Materials Database", "slab": {"atoms": 72, "thickness_A": 12.7, "surface_cell": {"a": 2.78, "b": 21.73, "gamma": 90.0}}}, "values": {"mean_surface_energy_J_per_m2": 1.78, "work_function_eV": [4.37, 4.43], "mean_tensile_surface_stress_averaged_over_directions_N_per_m": 1.0, "outer_atoms_move_out_from_slab_middle_A": [{"Co": -0.15}, {"Co": -0.13}], "moment_within_spheres_of_topmost_atoms_μB": [{"Co": 1.6}, {"Co": 1.46}], "their_moment_within_spheres_in_the_crystal_μB": [{"Co": 1.25}, {"Co": 1.34}]}, "ground_state": {"method": "r²SCAN", "program": "dft", "energy_above_hull_meV_per_atom": 84, "magnetic_order": "antiferromagnetic"}, "notes_on_the_results": {"notes": ["The remaining notes are on the crystal's structure and ground state.", "The crystal's relaxation began in space group P-62m with 9 atoms in the primitive cell, and didn't keep that symmetry."]}, "run_times": {"this_property": ["The learned potential PET-OMat, first guess at the structure, which DFT may not use (18 atoms): 10 s on 4 vCPUs (AMD EPYC).", "The learned potential PET-OMat, screening and relaxations of candidate slabs, 3 runs (at most 96 atoms): from 55 s (1 face) to 4.8 min (12 faces) on 16 vCPUs (AMD EPYC), summing to 7.2 min.", "r²SCAN relaxation in a fixed cell, 3 runs (spin-polarised, cell with vacuum, 6 steps): from 55 s (18 atoms, 78 k-points) to 8.9 min (72 atoms, 26 k-points) on 16 vCPUs, summing to 12 min.", "r²SCAN single point, 6 runs (spin-polarised): from 57 s (18 atoms, 180 k-points, cell with vacuum) to 7.1 min (18 atoms, 1,200 k-points) on 16 vCPUs, summing to 24 min.", "Together these used 12 vCPU-hours.", "These runs were for 3 cuts of its faces together."]}}